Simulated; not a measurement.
{"formula": "K3TmSb2O6", "space_group": "P-3m1", "property": "band gap", "method": {"name": "HSE06, without phonons or spin–orbit coupling, but for the values that name the coupling", "program": "our DFT code", "known_error": "In our tests on six semiconductors with 4f electrons in the core, HSE06's gap was narrower than the measured one, mostly an edge of absorption, by 0.35 eV on average and by up to 0.6."}, "notes": ["Real 4f levels can lie within the gap, and absorb light below it.", "The remaining notes are on the crystal's structure and ground state.", "Tm is calculated as trivalent, with its 4f electrons held in the core, so their moment and levels are left out. Its PAW file is pslibrary's, regenerated with an added f projector that was set by agreement with VASP.", "Tm's empty 4f level may really lie below the conduction band, and narrow the gap.", "The ground state's values with spin–orbit coupling are our DFT code's without it, plus the changes that VASP finds in r²SCAN, since our DFT code can't add it with our PAW files that hold 4f electrons in the core."], "values": {"band_gap_eV": 3.77, "gap_type": "indirect", "valence_top_at": "Γ", "conduction_bottom_at": "K", "least_direct_gap_eV": 4.27, "least_direct_gap_at": "Γ", "band_gap_with_spin_orbit_eV": 3.76, "least_direct_gap_with_spin_orbit_eV": 4.19}, "structure": {"cell": {"a": 5.997, "c": 7.068}, "sites": [["K", "1a", 0, 0, 0], ["K", "2d", "1/3", "2/3", 0.3536], ["Tm", "1b", 0, 0, 0.5], ["Sb", "2d", "1/3", "2/3", 0.8206], ["O", "6i", 0.1712, 0.8288, 0.687]], "relaxed_in": "r²SCAN", "starting_structure": "a calculated one from the Alexandria database"}, "ground_state": {"method": "r²SCAN", "program": "our DFT code", "energy_above_hull_meV_per_atom": 0, "band_gap_eV": 3.13, "band_gap_with_spin_orbit_eV": 3.12, "magnetic_order_without_4f_moments": "none"}, "notes_on_the_results": {"notes": ["The gap with spin–orbit coupling is HSE06's, less the 0.01 eV that the coupling takes from the gap in VASP's r²SCAN on this structure. That is only an estimate. The least direct gap with it is estimated in the same way. The coupling can't be added in our DFT code, since our PAW files with 4f electrons in the core are only scalar-relativistic."]}, "run_times": {"this_property": ["Our DFT code, HSE06 single point with band energies (12 atoms, 36 k-points, bands at 3 k-points): 46 s on 16 vCPUs (Intel Xeon)."]}}